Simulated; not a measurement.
{"formula": "LaZrIr", "space_group": "P4/nmm", "property": "relaxed structure and formation energy", "method": {"name": "r²SCAN", "program": "dft", "known_error": "On alloys and other crystals with few anions or none in our tests, it missed measured formation enthalpies by 0.05 eV per atom and volumes by 1.5% on average. Its competing phases and elements may have used any of our builds. Put on one zero, their energies agreed within 0.13 meV per atom in nine of ten, but about one magnetic run in fifty ended in another state."}, "notes": ["A learned potential took the relaxation's first steps, and DFT finished it. No distortion of lower symmetry was looked for, except any that an order of spins or orbitals brings, so the crystal may be unstable against one.", "The values with spin–orbit coupling rest on a further run, with no atom moved. All the others leave it out.", "The hull is built from a list of measured and predicted phases of these elements, in the same method. Most of those were relaxed by a learned potential and then loosely by DFT, which in a few left the potential's cell as it was.", "In our tests the cohesive energies of 22 transition metals missed by 0.4 eV per atom on average, and a compound carries its elements' errors in proportion.", "The states at the Fermi level are averaged over about 0.1 eV.", "The formation energy is relative to double hcp La, ω-Zr (lower in r²SCAN than its usual form) and fcc Ir.", "Our list of phases has no other structure of this formula, so none was compared."], "structure": {"origin_choice": 2, "cell": {"a": 4.721, "c": 6.693}, "sites": [["La", "2c", 0.25, 0.25, 0.3776], ["Zr", "2a", 0.75, 0.25, 0], ["Ir", "2c", 0.25, 0.25, 0.8013]], "relaxed_in": "r²SCAN", "before_relaxation": {"source": "a calculated one from the Open Quantum Materials Database", "space_group": "P4/nmm", "origin_choice": 2, "cell": {"a": 4.718, "c": 6.762}, "sites": [["La", "2c", 0.25, 0.25, 0.3758], ["Zr", "2a", 0.75, 0.25, 0], ["Ir", "2c", 0.25, 0.25, 0.8005]]}}, "values": {"formation_energy_eV_per_atom": -0.757, "energy_above_hull_meV_per_atom": 0, "cohesive_energy_eV_per_atom": 6.34, "band_gap_eV": 0.0, "states_at_fermi_level_per_eV_per_atom": 1.1, "unenhanced_sommerfeld_coefficient_mJ_per_K2_per_mol_of_atoms": 2.6, "density_g_per_cm3": 9.4, "volume_Å3_per_atom": 24.86, "magnetic_order": "none", "formation_energy_with_spin_orbit_eV_per_atom": -0.756, "band_gap_with_spin_orbit_eV": 0.0, "states_at_fermi_level_with_spin_orbit_per_eV_per_atom": 1.1, "dimensions_of_bonding": 3, "is_polar": false, "nearest_neighbours_Å": {"Zr–Ir": 2.71, "La–Ir": 2.84}, "neighbours": {"La": "5 Ir (1 at 2.84 and 4 at 3.55 Å), 4 Zr at 3.46 Å and 4 La at 3.72 Å", "Zr": "4 Ir at 2.71 Å, 4 Zr at 3.34 Å and 4 La at 3.46 Å [distorted cuboctahedron]", "Ir": "4 Zr at 2.71 Å and 5 La (1 at 2.84 and 4 at 3.55 Å)"}, "lowest_mixture_of_other_formulas": [{"formula": "La7Ir3", "space_group": "P6_3mc", "share_of_atoms": 0.476, "formation_energy_eV_per_atom": -0.635, "structure_is_from": "the Materials Project"}, {"formula": "Zr5Ir3", "space_group": "P6_122", "share_of_atoms": 0.381, "formation_energy_eV_per_atom": -0.825, "structure_is_from": "the Materials Project"}, {"formula": "Zr2Ir", "space_group": "Pnma", "share_of_atoms": 0.143, "formation_energy_eV_per_atom": -0.765, "structure_is_from": "Alexandria"}], "energy_above_that_mixture_meV_per_atom": -31}, "notes_on_the_results": {"notes": ["The relaxed crystal is itself among the listed phases, one from OQMD.", "No lower state came from starting with parallel or opposed spins."]}, "run_times": {"relaxation_and_ground_state": ["The learned potential PET-MAD, first guess at the structure, which DFT may not use (6 atoms): 11 s on 4 vCPUs (AMD EPYC).", "r²SCAN single point, 18 runs: from 7 s (6 atoms, 64 k-points, spin-polarised) to 58 s (12 atoms, 128 k-points, spin-polarised, light settings) on 4 vCPUs, summing to 6.8 min.", "r²SCAN relaxation (6 atoms, 256 k-points, 6 steps): 17 s on 4 vCPUs (Intel Xeon 6975P-C).", "r²SCAN single point with band energies (6 atoms, 294 k-points, bands at 157 k-points): 22 s on 4 vCPUs (Intel Xeon Platinum 8488C).", "r²SCAN single point with density of states (6 atoms, 108 k-points, 864-point k-mesh for the density of states): 8 s on 4 vCPUs (Intel Xeon 6975P-C).", "r²SCAN+SOC single point with density of states (6 atoms, 108 k-points, 864-point k-mesh for the density of states): 86 s on 4 vCPUs (AMD EPYC 7R43).", "Together these used 37 vCPU-minutes."]}}